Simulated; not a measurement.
{"formula": "AgAu8Ga2", "space_group": "C2/m", "property": "plasma frequency and Fermi velocity", "method": {"name": "r²SCAN", "program": "The DFT code and BoltzTraP2 26.3.1", "known_error": "In our tests on 28 metals, its plasma frequencies missed the measured ones by 13% in the median and were mostly too high, most of all in the magnets Fe and FeSn, at 1.7 and 2.6 times the measured."}, "notes": ["BoltzTraP2 interpolated the bands from 2481 irreducible k-points. The sums over the Fermi surface are at 300 K, without spin–orbit coupling. The plasma frequency is Drude's, unscreened. All electrons are taken to have one mean free path λ, which isn't calculated. Correlations that make electrons heavier are left out."], "structure": {"cell": {"a": 15.283, "b": 4.023, "c": 6.655, "beta": 110.98}, "sites": [["Ag", "2a", 0, 0, 0], ["Au", "4i", 0.0942, 0, 0.464], ["Au", "4i", 0.1766, 0, 0.9386], ["Au", "4i", 0.3422, 0, 0.7597], ["Au", "4i", 0.4584, 0, 0.2585], ["Ga", "4i", 0.2927, 0, 0.3349]], "relaxed_in": "r²SCAN", "starting_structure": "a calculated one from the Alexandria database"}, "values": {"plasma_frequency_eV": 5.63, "rms_fermi_velocity_1e5_m_per_s": 9.47, "resistivity_times_mean_free_path_1e-16_ohm_m2": 15.7, "lowest_plasma_frequency_eV": 4.97, "highest_plasma_frequency_eV": 6.49, "resistivity_times_mean_free_path_along_best_axis_1e-16_ohm_m2": 12.6, "resistivity_times_mean_free_path_along_worst_axis_1e-16_ohm_m2": 18.6}, "ground_state": {"method": "r²SCAN", "program": "dft", "energy_above_hull_meV_per_atom": 32, "magnetic_order": "none"}, "notes_on_the_results": {"notes": ["The plasma frequency is 6.49 eV along b, 5.33 at 18° from [10−1] and 4.97 at 27° from [101], with a root mean square of 5.63. On their own k-mesh, these sums have 0.24 states per eV and atom at the Fermi level.", "The resistivity times λ is 12.6 × 10⁻¹⁶ Ω m² along b, 17.2 at 21° from [10−1] and 18.6 at 24° from [101], with a harmonic mean of 15.7."]}, "run_times": {"this_property": ["r²SCAN single point with band energies, 9 runs (11 atoms, 240 k-points): from 14 s (bands at 338 k-points) to 42 s (bands at 827 k-points) on 16 vCPUs (AMD EPYC), summing to 4.5 min.", "BoltzTraP2, band interpolation and Boltzmann transport, 4 runs (11 atoms): from 9 s (5 bands, 121 irreducible k-points) to 33 s (6 bands, 2,481 irreducible k-points) on 4 vCPUs (Intel Xeon), summing to 69 s.", "Together these used 76 vCPU-minutes."]}}